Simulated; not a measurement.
{"formula": "Ag3Sc3HfSe8", "space_group": "R-3m", "property": "refractive index and optical absorption", "method": {"name": "r²SCAN by independent particles, moved to HSE06's gap, without excitons, local fields, phonons or spin–orbit coupling", "program": "dft", "known_error": "In our tests on 54 crystals with direct gaps over 1.2 eV, it missed the refractive index measured below the gap by 3% on average, while Abbe numbers were about a quarter too high, and absorption near the edge was often only half the measured."}, "notes": ["The onsets share the error of HSE06's gap. In our tests on nine compounds of Cu with an early transition metal, HSE06 was usually too wide, by 0.3 eV on average, and in two such oxides of Ag it was within 0.25.", "Coordinates of k are in the reciprocal axes of the conventional cell.", "The remaining notes are on the crystal's structure and ground state.", "r²SCAN puts Cu's and Ag's filled d levels too high, so such a compound's gap is typically 0.6 to 1.1 eV too narrow, and can close.", "With spin–orbit coupling a gap in r²SCAN is usually too narrow, so it needn't be nearer the real one than the gap without."], "caution": "Some of these results are doubtful; see the notes after them.", "values": {"refractive_index_at_long_wavelengths": 2.88, "electronic_permittivity": 8.27, "refractive_index_at_589_nm": 3.33, "refractive_index_at_589_nm_by_polarisation": {"across c": 3.44, "along c": 3.1}, "birefringence_at_long_wavelengths": 0.156, "birefringence_at_589_nm": 0.338, "abbe_number": null, "onset_of_direct_absorption_at_1_per_μm_eV": 2.37, "onset_above_band_gap_eV": 0.65, "onset_of_direct_absorption_at_10_per_μm_eV": 2.62, "direct_absorption_at_589_nm_per_μm": 0.26, "efficiency_of_an_ideal_solar_cell_0.5_μm_thick_by_direct_absorption_percent": 13.1}, "structure": {"cell": {"a": 7.788, "c": 19.949}, "sites": [["Ag", "9d", 0.5, 0, 0.5], ["Sc", "9e", 0.5, 0, 0], ["Hf", "3a", 0, 0, 0], ["Se", "6c", 0, 0, 0.2566], ["Se", "18h", 0.1651, 0.8349, 0.076]], "relaxed_in": "r²SCAN", "starting_structure": "a calculated one from the Alexandria database"}, "ground_state": {"method": "r²SCAN", "program": "dft", "energy_above_hull_meV_per_atom": 33, "magnetic_order": "none"}, "notes_on_the_results": {"notes": ["Every transition is moved up by 0.57 eV, which makes the least direct gap 1.83 eV, as in HSE06. The band gap in HSE06 is 1.72 eV, and without phonons nothing is absorbed between the two.", "The transition across r²SCAN's least direct gap, at the zone-boundary point k = (0, 0, 1.5), is weak: its Kane energy 2|p|²/m is 0.02 eV, as a mean over polarisations (0.02 across c and 0.00 along c). That is summed over the 2 transitions within about 0.03 eV of the lowest. The first transition at that point whose mean Kane energy is 1 eV or more lies 0.56 eV higher.", "Direct absorption that is under 1 per μm, but can still matter in a thick piece, begins at the least direct gap of 1.83 eV.", "Some polarisation reaches 1 per μm at 2.25 eV, and at 2.54 eV all of them do, a spread of 0.29 eV. By axis, it is first reached at 2.25 eV across c and 2.54 eV along c. In between, the strongest absorption falls back to 1.2 per μm, at 2.34 eV.", "Up to 9 eV, the mean ε₂, smoothed by 0.1 eV, has peaks of 11 at 2.9 eV and 11 at 4.8 eV.", "Light of 589 nm lies above the direct gap, so the index there is the real part of a complex one, which we haven't tested and which can change fast with the wavelength. The mean index rises by 0.6907 from 656 to 486 nm, for an Abbe number of 3.4, which doesn't count, since the crystal absorbs at or near those wavelengths.", "Sunlight (AM1.5G) offers 22.0 mA/cm² above the band gap of 1.72 eV, of which a film 500 nm thick on a mirror, with no reflection at its front, absorbs 10.2 by direct transitions. With only the radiative loss of a perfect absorber with that gap, a film's efficiency would be 13.1%.", "Spin–orbit coupling, which is left out, narrows the least direct gap by 0.15 eV, and may move the onsets by as much. The absorption at 589 nm could then be much stronger."]}, "run_times": {"this_property": ["HSE06 single point with band energies (15 atoms, 50 k-points, bands at 3 k-points): 52 s on 16 vCPUs (AMD EPYC).", "r²SCAN single point with independent-particle optics (15 atoms, 4×4×4 k-mesh, 207 bands, k·p interpolation between the k-points): 1.7 min on 4 vCPUs (AMD EPYC).", "r²SCAN single point with independent-particle optics (15 atoms, 4×4×4 k-mesh, 1 k-point for the optics, 43 empty bands): 33 s on 4 vCPUs (AMD EPYC).", "Together these used 23 vCPU-minutes."]}}